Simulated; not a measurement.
{"formula": "Cu8GaGe2", "space_group": "Immm", "property": "orbital make-up of the electronic states", "method": {"name": "r²SCAN, with Löwdin's projections of the states", "program": "our DFT code", "known_error": "In our tests on 61 crystals, our DFT code and VASP agreed within 0.05 eV on a centre and 1 point on a share nine times in ten, but another choice of orbitals often changes a share by 10 to 60% of itself, and typically moves a centre by 0.1 eV, or by 0.3 for an early metal's d and 0.7 for a metal's p."}, "notes": ["Our DFT code projects the states on free atoms' orbitals, made orthogonal by Löwdin's method, and our own script averages over energy, so counts and shares are approximate.", "A shell's centre is the mean energy of the middle 80% of its filled states, over all its element's atoms, and its marks are the means around their 10% and 90% points. Its count includes its share of the bonds, so a formally empty shell has one too.", "Energies are from the Fermi level, and states are counted down to −12 eV, or −17 for Ga 4s, Ga 4p, Ge 4s and Ge 4p. A shell may have gaps between its marks, so its centre is a mean and needn't be a level. Weight in a distant band can pull a mark far out, and the centre too.", "Densities of states are of both spins, and are converged to about 5%, except beside narrow peaks and in dips. Those at the Fermi level are averaged over about 0.1 eV, so beside a steep edge they take in its tail.", "The rest of the states lies in shells that aren't named, such as most elements' outer s, or in no orbital, as between the atoms. Most metals' empty p shells aren't projected on, so their neighbours' counts and shares take in part of that weight."], "values": {"filled_shells": {"Cu 3d": {"electrons_per_atom": 9.7, "centre_eV": -3.4, "lower_mark_eV": -4.8, "upper_mark_eV": -2.3}, "Ga 4s": {"electrons_per_atom": 1.3, "centre_eV": -7.44, "lower_mark_eV": -9.4, "upper_mark_eV": -1.7}, "Ga 4p": {"electrons_per_atom": 3.0, "centre_eV": -3.8, "lower_mark_eV": -7.1, "upper_mark_eV": -0.7}, "Ge 4s": {"electrons_per_atom": 1.6, "centre_eV": -9.44, "lower_mark_eV": -11.5, "upper_mark_eV": -2.3}, "Ge 4p": {"electrons_per_atom": 3.5, "centre_eV": -4.16, "lower_mark_eV": -6.9, "upper_mark_eV": -0.7}}, "states_at_the_fermi_level_per_eV_per_atom": 0.27, "mean_states_per_eV_per_atom_in_ranges_from_the_fermi_level": {"−1.5 to 0 eV": 0.36, "−0.3 to 0 eV": 0.3, "0 to 0.3 eV": 0.23, "0 to 1.5 eV": 0.22}, "shares_at_the_fermi_level_percent": {"Ge 4p": 32, "Cu 3d": 29, "Ga 4p": 13, "Ge 4s": 4, "Ga 4s": 4, "the rest": 19}, "states_at_the_fermi_level_per_eV_per_atom_of_its_element": {"Cu 3d": 0.11, "Ga 4s": 0.11, "Ga 4p": 0.37, "Ge 4s": 0.054, "Ge 4p": 0.47}}, "structure": {"cell": {"a": 3.901, "b": 6.276, "c": 11.563}, "sites": [["Cu", "4g", 0, 0.2776, 0], ["Cu", "4i", 0, 0, 0.1633], ["Cu", "8l", 0, 0.2292, 0.3457], ["Ga", "2b", 0, 0.5, 0.5], ["Ge", "4j", 0.5, 0, 0.3221]], "relaxed_in": "r²SCAN", "starting_structure": "a calculated one from the Alexandria database"}, "ground_state": {"method": "r²SCAN", "program": "our DFT code", "energy_above_hull_meV_per_atom": 57, "magnetic_order": "none"}, "notes_on_the_results": {"notes": ["Within 1.5 eV of the Fermi level the density of states, per eV and atom and averaged over about 0.1 eV, is highest (0.47) at the lower end of that range. Within 1.5 eV of the Fermi level it is lowest (0.19) at +1.45 eV."]}, "run_times": {"this_property": ["Our DFT code, r²SCAN single point with density of states (11 atoms, 10×10×10 k-mesh, 18×18×18 k-mesh for the density of states): 98 s on 16 vCPUs (Intel Xeon)."]}}